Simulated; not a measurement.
{"defect": "C in place of Si (an antisite)", "place": "5.8 Å into the 4H-SiC from interface 1, the Si face, (0001), of 4H-SiC under SiO₂", "stack": "SiO₂ on the polar faces of 4H-SiC (model 3)", "series": ["C on the Si site of 4H-SiC in a stack of SiO₂ on the polar faces of 4H-SiC (model 3), by its depth at interface 1, the Si face, (0001), of 4H-SiC under SiO₂"], "model": "The clean cell has 280 atoms and is 11.1 × 11.1 Å in the plane. It repeats 15 Å of 4H-SiC and 12 Å of amorphous SiO₂, with no vacuum. In the plane the 4H-SiC has r²SCAN's lattice constant (a = 3.078 Å). The film is one small, fully bonded network of about 2.2 g/cm³, which stands in for the glass. Interface 1 has 11 Si–O bonds to the film, with one C adatom on a hollow between three Si (the H3 site). Interface 2 has six C–Si and three C–O bonds to the film. The cell is one of 48 networks that were annealed by switching bonds under a model of springs, with eight H atoms on chosen sorts of site. The learned potential PET-MAD relaxed the lowest, and r²SCAN chose among eight for a low energy, a clean gap, a small field in the channel and a usual density. The cell was aged until 47 anneals and pushes with PET-MAD proposed nothing that r²SCAN put 0.01 eV lower. r²SCAN then relaxed its atoms and its period. A real interface has many local structures, and this is only one.", "method": "Plane-wave PAW DFT in our DFT code, with waves that fade out about a cutoff of 510 eV and end at 561, the one k-point (¼, ¼, ¼) and 0.01 eV of Gaussian smearing. The meta-GGA r²SCAN and the screened hybrid HSE06 each relaxed all the atoms, at a fixed lattice. The learned potential PET-MAD, which knows no charge, relaxed 50 starts near this site and proposed 10 forms. Rough neutral single points, and then the relaxed states' orbitals, suggested which charges could be stable with the Fermi level between about -0.2 and 3.4 eV on HSE06's scale below. No charge past ±4 was tried, nor past ±2 in a cell that differs from the clean one only by an O atom or an added H. r²SCAN relaxed the likeliest forms, and some that were built by rule, with the charge +2, +1, 0, −1 or −2. In each charge that it held, it also relaxed any new form among the lowest two that another learned potential found from those forms and 32 or more distortions. That search had two rounds, whose starts and forms are counted together, repeats included. The second had more and other distortions, and handed up to twice as many forms to r²SCAN. HSE06 relaxed the lowest of them and further starts, with the charge +1, 0 or −1. Each charge's lowest state was then solved again, in every functional, with a free spin and a search for lower electronic states. A charge counts only if it stays at the defect. Its periodic images are removed by this study's own solution of Komsa and Pasquarello's model, with a Gaussian charge and a fitted dipole between layers of calculated permittivity, lined up at the far atoms. As a check, HSE06 relaxed each state again in a cell of twice the area, without that search. A layer's band edges are calculated apart, in the same functional on a k-mesh, and lined up by the potential at its inner atoms. They are the bulk material's, and lack a thin layer's confinement, though a monolayer's are those of the lone sheet. A crystal's have r²SCAN's shift from spin–orbit coupling, which nothing else has, and a glass's lie in the tails of its bands. No energy has vibrations or temperature.", "known_errors": "Against 10 measured levels of dangling bonds at Si and SiC under SiO₂, HSE06 was 0.58 eV off on average (28% of the gap). That failed our check, as it did no better between like cases than predicting no change. On Si its +1/0 levels were on average 0.31 eV too low (28%), and its 0/−1 levels 0.13 eV too high (12%). On SiC those of a C adatom over a second-layer C, which may not be the measured centre, were 2.01 eV too high (62%). On the hollow site, which was tried afterwards, its +1/0 level was 0.43 eV too low (13%), and its 0/−1 level 0.92 eV too high (28%). Against 46 measured levels of main-group defects in bulk crystals, placed in the middle of such stacks' channels, HSE06 gave a value for 43, and was 0.13 eV off on average (7% of the gap). That missed our marks, but beat predicting no change between like cases. Against 24 measured levels of transition metals placed likewise, HSE06 was 0.18 eV off on average (13% of the gap). That passed our check. Against 9 measured levels in insulators, which are less surely assigned, HSE06 gave a value for 7, and was 0.54 eV off on average (8% of the insulator's calculated gap), mostly too low. That missed our marks, but beat predicting no change between like cases. Against 36 measured valence offsets at insulators, HSE06 was 0.73 eV off on average (36% of their size), mostly too low. That missed our marks, but beat predicting no change between like cases. HSE06's isotropic hyperfine couplings were a median of 22% from 9 measured ones. That missed our marks, but beat predicting no change between like cases. This stack's HSE06 barrier for holes from 4H-SiC into amorphous SiO₂, at its (0001) face, is 0.30 eV (11%) under the median of 4 laboratories' measurements, which span 1.1 eV. This stack's HSE06 barrier for electrons from the valence edge of 4H-SiC into amorphous SiO₂, at its (0001) face, is 1.05 eV (18%) under one laboratory's measurement. A 4×4 k-mesh moved r²SCAN's formation energies of seven defects by up to 0.03 eV (about 1%) in a stack on Si that is 12 Å wide, and a Si vacancy's by 0.18 eV (about 5%) in one of 11 Å. The search for forms had one round unless the method says two, and it can miss a lower one, above all in a glass. After one round, a harder search put some charge over 0.1 eV lower in r²SCAN in 18 of 70 random defects, by 0.55 eV on average (19% of those formation energies) and up to 1.3. After two, a third round did so in 8 of 50 others, by 0.47 eV on average (23% of those formation energies) and up to 1.0. A state with fewer than two unpaired electrons had our DFT code's light search for lower electronic states, and its standard one lowered none of 180 such states. In 139 defects, VASP's r²SCAN levels on the same structures differed by 0.02 eV on average (0.8% of the first layer's HSE06 gap).", "notes": ["None of the other charges that were tried gave HSE06 a deep level in that range. This cell can't show a shallow level."], "conventions": "Edges, levels and orbitals count from each functional's own valence edge of 4H-SiC, where that layer comes nearest to the defect. A formation energy has the Fermi level there, and exchanges atoms with graphite and Si. A solid element has its r²SCAN structure, a dense k-mesh, and no spin unless it's Cr, Mn, Fe, Co or Ni. Atoms keep their numbers in the clean stack. The near atoms' places count from the defect's centre, with z across the layers. Each is at its periodic image nearest that, so a bond may cross the cell's edge. An IAO charge is an atom's charge in our DFT code's intrinsic atomic orbitals.", "the_site_in_the_clean_stack_in_HSE06": {"atoms": [{"atom": "Si114", "bonds_angstrom": ["C 1.861", "C 1.882", "C 1.884", "C 1.887"], "bond_angles_degrees": [108.2, 108.6, 108.7, 110.0, 110.6, 110.7], "iao_charge": 1.06}]}, "band_edges_eV": {"HSE06": {"4H-SiC": {"valence": 0.0, "conduction": 3.13}, "amorphous SiO₂": {"valence": -2.44, "conduction": 5.03}}, "HISS": {"4H-SiC": {"valence": 0.0, "conduction": 3.67}, "amorphous SiO₂": {"valence": -2.81, "conduction": 5.73}}, "TASK": {"4H-SiC": {"valence": 0.0, "conduction": 2.96}, "amorphous SiO₂": {"valence": -2.22, "conduction": 6.28}}, "r²SCAN": {"4H-SiC": {"valence": 0.0, "conduction": 2.6}, "amorphous SiO₂": {"valence": -2.0, "conduction": 4.36}}, "G₀W₀ from HSE06, in the bulk crystal, on HSE06's scale, with no like correction to the defect's levels": {"known_error": "G₀W₀'s edges aren't shown to be better than the hybrids'. It has no vertex terms or vibrations, its gap of Si is 1.41 eV, or 26% over the 1.12 measured at room temperature, and a start from r²SCAN made seven crystals' gaps 6 to 15% narrower.", "4H-SiC": {"valence": -0.68, "conduction": 3.01}}}, "lowest held charges as the Fermi level rises through the gap of 4H-SiC": {"HSE06": ["0"], "HISS": ["0"], "TASK": ["0"], "r²SCAN": ["0"]}, "U = E(q+1) + E(q−1) − 2E(q), in eV, by q": {"0": {"r²SCAN": 3.97}}, "charge_states": [{"charge": "0", "formation_energy_eV": {"HSE06": 3.6, "HISS": 3.94, "r²SCAN": 3.67}, "in_HSE06": {"net_spin_moment_mu_B": 0, "atoms": [{"atom": "C281", "bonds_angstrom": {"C129": 1.635, "C98": 1.663, "C100": 1.664, "C97": 1.671}, "bond_angles_degrees": [108.5, 108.7, 108.8, 109.8, 110.4, 110.5], "iao_charge": 0.09}], "new_bonds_angstrom": {"C97–C281": 1.67, "C98–C281": 1.66, "C100–C281": 1.66, "C129–C281": 1.63}, "largest_move_of_a_host_atom_angstrom": {"within 5 Å": 0.22, "beyond": 0.06}, "included_correction_for_periodic_images_eV": 0.0, "near_atoms_angstrom": {"C281": [0.0, 0.0, 0.0], "C129": [0.0, 0.0, 1.63], "C98": [-1.14, 1.09, -0.53], "C100": [1.51, 0.44, -0.53], "C97": [-0.39, -1.53, -0.54], "Si142": [-0.43, -1.72, 2.37], "Si143": [-1.27, 1.22, 2.4], "Si145": [1.71, 0.49, 2.4], "Si85": [1.67, 0.48, -2.44], "Si83": [-1.26, 1.2, -2.45], "Si82": [-0.42, -1.69, -2.45], "Si115": [-0.81, 2.91, 0.03], "Si118": [2.94, -0.75, 0.04], "Si112": [-2.96, 0.7, 0.06], "Si111": [0.86, -2.92, 0.03], "Si110": [-2.13, -2.17, 0.04], "Si119": [2.1, 2.2, 0.05]}}, "change of HSE06's formation energy in a cell of twice the area, eV": -0.01}], "to_add_to_HSE06's_formation_energies_eV": {"with Si from 4H-SiC that is in equilibrium with the element C": -0.55, "with C from 4H-SiC that is in equilibrium with the element Si": 0.55}, "HSE06's levels beyond that range, without the electronic search, eV": {"+1/0": -0.43, "0/−1": 3.95}, "charges_tried_and_not_held": {"r²SCAN": {"+2": "a hole lay in the stack's own filled states, wholly or in part"}}, "agreement_of_the_functionals": {"formation_energies_of_one_sign": "1 of 1"}, "run_times": ["r²SCAN relaxation in our DFT code, 20 runs (280 atoms): 40 to 397 s each on 16 vCPUs (AMD EPYC, Intel Xeon).", "search of the defect's forms with the learned potential PET-MAD, 2 runs (280 atoms): 374 to 475 s each on 16 vCPUs (AMD EPYC, Intel Xeon).", "r²SCAN single point with a search for lower states in our DFT code, 4 runs (280 atoms): 90 to 477 s each on 16 vCPUs (AMD EPYC, AMD EPYC 9755, Intel Xeon).", "r²SCAN rough single points on the proposed forms in our DFT code, 4 runs (280 atoms): 22 to 111 s each on 16 vCPUs (AMD EPYC, Intel Xeon).", "relaxations with a learned potential, and not DFT, 6 runs (280 atoms): 6 to 12 s each on one shared H100.", "HSE06 relaxation in our DFT code, 4 runs (280 atoms): 263 to 1,792 s each on 16 vCPUs (AMD EPYC, AMD EPYC 9755, Intel Xeon).", "HSE06 single point with a search for lower states in our DFT code (280 atoms): 31 s on one H200.", "HSE06 single point with a search for lower states in our DFT code (280 atoms): 516 s on 32 vCPUs (AMD EPYC).", "HISS single point with a search for lower states in our DFT code (280 atoms): 676 s on 32 vCPUs (Intel Xeon).", "HISS single point with a search for lower states in our DFT code (280 atoms): 70 s on one H200.", "TASK single point with a search for lower states in our DFT code, 2 runs (280 atoms): 89 to 169 s each on 16 vCPUs (AMD EPYC, Intel Xeon).", "HSE06 relaxation in our DFT code (560 atoms): 70 s on one H200.", "HSE06 relaxation in our DFT code (560 atoms): 28 s on one H100."]}